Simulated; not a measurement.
{"formula": "La8PdGe2", "space_group": "C2/m", "property": "orbital make-up of the electronic states", "method": {"name": "r²SCAN, with Löwdin's projections of the states", "program": "our DFT code", "known_error": "In our tests on 61 crystals, our DFT code and VASP agreed within 0.05 eV on a centre and 1 point on a share nine times in ten, but another choice of orbitals often changes a share by 10 to 60% of itself, and typically moves a centre by 0.1 eV, or by 0.3 for an early metal's d and 0.7 for a metal's p."}, "notes": ["Our DFT code projects the states on free atoms' orbitals, made orthogonal by Löwdin's method, and our own script averages over energy, so counts and shares are approximate.", "A shell's centre is the mean energy of the middle 80% of its filled states, over all its element's atoms, and its marks are the means around their 10% and 90% points. Its count includes its share of the bonds, so a formally empty shell has one too.", "Energies are from the Fermi level, and states are counted down to −12 eV, or −17 for La 5d, Ge 4s and Ge 4p. A shell may have gaps between its marks, so its centre is a mean and needn't be a level. Weight in a distant band can pull a mark far out, and the centre too.", "Densities of states are of both spins, and are converged to about 5%, except beside narrow peaks and in dips. Those at the Fermi level are averaged over about 0.1 eV, so beside a steep edge they take in its tail.", "The rest of the states lies in shells that aren't named, such as most elements' outer s, or in no orbital, as between the atoms. Most metals' empty p shells aren't projected on, so their neighbours' counts and shares take in part of that weight.", "The d shell of La is wide enough to take in part of the neighbours' states, so its weight in the filled states and at the Fermi level can be too high.", "The f shell of La is empty in the free atom, so its count is mixed in from other states, and its weight in the filled states and at the Fermi level depends much on the projection."], "caution": "The crystal's structure or ground state is in some doubt; see the notes after the results.", "structure": {"cell": {"a": 19.21, "b": 4.779, "c": 7.593, "beta": 102.74}, "sites": [["La", "4i", 0.0893, 0, 0.4744], ["La", "4i", 0.1616, 0, 1.0011], ["La", "4i", 0.2868, 0, 0.6565], ["La", "4i", 0.4836, 0, 0.2217], ["Pd", "2a", 0, 0, 0], ["Ge", "4i", 0.3196, 0, 0.2626]], "relaxed_in": "r²SCAN", "starting_structure": "a calculated one from the Alexandria database"}, "values": {"filled_shells": {"La 5d": {"electrons_per_atom": 2.2, "centre_eV": -1.32, "lower_mark_eV": -3.8, "upper_mark_eV": -0.2}, "La 4f": {"electrons_per_atom": 0.1, "centre_eV": -1.08, "lower_mark_eV": -3.3, "upper_mark_eV": -0.1}, "Pd 4d": {"electrons_per_atom": 9.2, "centre_eV": -3.55, "lower_mark_eV": -3.8, "upper_mark_eV": -3.1}, "Ge 4s": {"electrons_per_atom": 1.4, "centre_eV": -8.02, "lower_mark_eV": -8.2, "upper_mark_eV": -7.7}, "Ge 4p": {"electrons_per_atom": 2.9, "centre_eV": -1.96, "lower_mark_eV": -2.6, "upper_mark_eV": -1.0}}, "states_at_the_fermi_level_per_eV_per_atom": 0.95, "mean_states_per_eV_per_atom_in_ranges_from_the_fermi_level": {"−1.5 to 0 eV": 0.86, "−0.3 to 0 eV": 0.98, "0 to 0.3 eV": 1.08, "0 to 1.5 eV": 1.38}, "shares_at_the_fermi_level_percent": {"La 5d": 75, "La 4f": 8, "Ge 4p": 4, "Pd 4d": 1, "the rest": 11}, "states_at_the_fermi_level_per_eV_per_atom_of_its_element": {"La 5d": 0.98, "La 4f": 0.11, "Pd 4d": 0.15, "Ge 4s": 0.025, "Ge 4p": 0.22}}, "ground_state": {"method": "r²SCAN", "program": "our DFT code", "energy_above_hull_meV_per_atom": 78, "magnetic_order": "antiferromagnetic", "kind_of_order_is_decided_in_this_method": false}, "notes_on_the_results": {"notes": ["Within 1.5 eV of the Fermi level the density of states, per eV and atom and averaged over about 0.1 eV, is highest (2.10) at the upper end of that range. Within 1.5 eV of the Fermi level it is lowest (0.37) at −1.30 eV.", "The remaining notes are on the crystal's structure and ground state.", "The magnetic order is undecided, since the lowest states are too close to rank with confidence. DFT often gives a metal weak moments that the real one lacks, so this one's may not be real."]}, "run_times": {"this_property": ["Our DFT code, r²SCAN single point with density of states, 2 runs (22 atoms, 120 k-points, 504-point k-mesh for the density of states, spin-polarised): 7.1 to 7.6 min each on 16 vCPUs (AMD EPYC)."]}}